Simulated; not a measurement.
{"formula": "NaNiFeF6", "space_group": "P-31c", "property": "effective masses", "method": {"name": "r²SCAN+U without spin–orbit coupling or phonons, as the bare bands' conductivity masses, averaged over each edge's carriers at 300 K", "program": "The DFT code and BoltzTraP2 26.3.1"}, "notes": ["A carrier's mass is the harmonic mean over directions.", "The distance to the next band is the least at one k-point, among the states within 0.1 eV of the edge.", "The moments are held in their order, which a real crystal may have lost at 300 K. Another order, even of nearly the same energy, can halve or double a heavy mass.", "Values are capped at 50 mₑ. A heavier mass is only rough, and the interpolation's noise can make it far too light.", "These masses can depend strongly on the U, and with the same U two codes differed by a quarter in one of our tests. Real carriers in such a crystal may hop as small polarons, which are left out.", "Coordinates of k are in the reciprocal axes of the conventional cell.", "The remaining notes are on the crystal's structure and ground state.", "In our tests on five chlorides and bromides, the gap in r²SCAN with a U was up to 1.5 eV too narrow. We have tested no fluoride, whose gap may be several eV too narrow.", "r²SCAN+U can choose the wrong magnetic order, or give one to a crystal that really has none."], "caution": "Some of these results are doubtful; see the notes after them.", "values": {"electron_mass_mₑ": "over 50", "electron_masses_by_direction_mₑ": {"in the ab plane": "over 50", "along c": "over 50"}, "electron_density_of_states_mass_mₑ": 35, "effective_density_of_conduction_states_at_300_K_per_cm3": 5.2e+21, "conduction_bottom_at": "Γ", "distance_to_the_next_conduction_band_of_its_spin_eV": 0.01, "hole_mass_mₑ": "over 50", "hole_masses_by_direction_mₑ": {"in the ab plane": 48, "along c": "over 50"}, "hole_density_of_states_mass_mₑ": "over 50", "valence_top_at": "near k = (0.25, 0.25, 0.33)", "distance_to_the_next_valence_band_of_its_spin_eV": 0.0}, "structure": {"cell": {"a": 5.208, "c": 9.674}, "sites": [["Na", "2b", 0, 0, 0], ["Ni", "2c", "1/3", "2/3", 0.25], ["Fe", "2d", "2/3", "1/3", 0.25], ["F", "12i", 0.0092, 0.365, 0.6403]], "relaxed_in": "r²SCAN+U (U = 2.4 eV on Ni and 2.5 eV on Fe)", "starting_structure": "a calculated one from the Alexandria database"}, "ground_state": {"method": "r²SCAN+U", "program": "dft", "energy_above_hull_meV_per_atom": 14, "magnetic_order": "antiferromagnetic", "kind_of_order_is_decided_in_this_method": false}, "notes_on_the_results": {"notes": ["Electrons, whose edge lies at Γ: 140 mₑ in the ab plane and over 100000 along c, with a harmonic mean of 200. Their density-of-states mass, with all bands and valleys, is 35.1 mₑ. At the edge's own wavevector, the next band of its spin lies 0.07 eV higher. Among the states within 0.1 eV of the edge, that vertical distance falls to about 0.01 eV.", "Holes, whose edge lies at a point near k = (0.25, 0.25, 0.33): 47.8 mₑ in the ab plane and 1200 along c, with a harmonic mean of 70. Their density-of-states mass, with all bands and valleys, is 52 mₑ. At the edge's own wavevector, the next band of its spin lies 0.03 eV lower. Among the states within 0.1 eV of the edge, that vertical distance falls to zero.", "HSE06 puts the valence top at L, so the holes' masses may differ from these.", "The remaining notes are on the crystal's structure and ground state.", "The magnetic order is undecided, since the lowest states are too close to rank with confidence."], "on_the_method": {"known_error": "We have no test on magnets or on bands as narrow as its electrons' and holes', whose masses depend strongly on the functional and the U, and whose real carriers often hop as small polarons."}}, "run_times": {"this_property": ["r²SCAN+U single point with band energies, 5 runs (18 atoms, 196 k-points, spin-polarised): from 8 s (bands at 2 k-points) to 2.0 min (bands at 320 k-points) on 16 vCPUs, summing to 3.7 min.", "BoltzTraP2, band interpolation and Boltzmann transport (18 atoms, 16 bands, 46 irreducible k-points): 9 s on 4 vCPUs (AMD EPYC).", "Together these used 60 vCPU-minutes."]}}